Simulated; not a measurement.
{"formula": "ZnPtF6", "space_group": "R-3", "property": "point defect", "of": {"defect": "In on Zn's site"}, "method": {"name": "DD-RSH-CAM supercell at one k-point, with the atoms held where r²SCAN left them after a search in PBEsol, and corrected for its size", "program": "VASP 6.6.1, with our DFT code for the band gap and the permittivities, and pydefect 0.10.1 for the correction", "known_error": "Seventeen donors' levels were 0.19 eV from measured ones on average, but the six deeper than 0.1 eV were 0.4 off and the worst 1.7."}, "notes": ["Charges from +1 to −1 were calculated, in a supercell of 64 atoms whose images lie 9.9 Å apart. There, at one k-point, VASP relaxed six defect structures with PBEsol, and then, with r²SCAN, the best at each charge that the defect held. A relaxation stops, often at its first step in the second functional, once it is predicted to gain under 4 meV more in the first or 8 meV in the second, and that gain is counted. One that runs out of steps may have up to 50 meV left. The size correction (after Kumagai and Oba) uses a static permittivity of 5.3 to 6.1 by axis.", "Only the nearest neighbours are listed, so longer bonds may be left out.", "The remaining notes are on the crystal's structure and ground state.", "In our tests on compounds of Rh, Ir, Pd, Pt or Au with oxygen or a halogen, the gap in r²SCAN was typically 30 to 50% narrower than HSE06's, which may itself be too wide.", "With spin–orbit coupling a gap in r²SCAN is usually too narrow, so it needn't be nearer the real one than the gap without."], "values": {"host_band_gap_eV": 7.49, "stable_charges": [1, 0], "further_charges_may_be_stable": true, "transition_levels": [{"charges": "+1/0", "above_valence_band_eV": 5.12, "below_conduction_band_eV": 2.37}]}, "structure": {"cell": {"a": 4.971, "c": 13.79}, "sites": [["Zn", "3a", 0, 0, 0], ["Pt", "3b", 0, 0, 0.5], ["F", "18f", 0.0084, 0.3556, 0.2488]], "relaxed_in": "r²SCAN", "starting_structure": "a measured one from the Crystallography Open Database"}, "ground_state": {"method": "r²SCAN", "program": "our DFT code", "energy_above_hull_meV_per_atom": 0, "magnetic_order": "none"}, "notes_on_the_results": {"notes": ["VASP then ran DD-RSH-CAM on three of the defect's structures and on the perfect cell, with the atoms held. Those are the states that were stable in r²SCAN or might become so, and the hybrid hasn't tested any other charge. The valence-band top is the perfect cell's highest level, moved by r²SCAN's step from its k-point to the true top, and the gap of 7.5 eV is DD-RSH-CAM's by our DFT code. These values leave out spin–orbit coupling, which narrows the ground state's gap by 0.11 eV. DD-RSH-CAM's share of exact exchange falls from 100% at short range to 33% at long range, which is the inverse of the crystal's electronic permittivity, and is half way between at 0.3 Å. Where a band edge is made of d levels whose shell isn't full, DD-RSH-CAM's gap can be far too wide: by 1 to 3 eV in the monoxides from MnO to NiO (Liu et al., 2020, J. Phys.: Condens. Matter 32, 015502). In our tests it is 0.7 eV too wide in TiO₂, whose shell is empty, and in LiCoO₂, whose cobalt has no moment, it is 6.5 eV where HSE06 gives 4.2.", "As the Fermi level rises through the gap, the defect's charge goes from +1 to 0. (+1/0) lies 5.12 eV above the valence-band top and 2.37 eV below the conduction-band bottom. No negative state was found to be stable in the gap (but no starting structure put a second electron into the first one's distortion).", "Counting from the valence-band top, the study from r²SCAN's energies, in HSE06's gap of 4.4 eV, has (+1/0) at 2.51 eV. That puts (+1/0) 1.85 eV below HSE06's conduction-band bottom.", "At a charge of +1, it has 6 F at 2.08 Å, where Zn had 6 F at 2.02 Å. At a charge of 0, with one unpaired electron and 77% of the atoms' spin on one Pt, it has 6 F at 2.01 to 2.10 Å, where Zn had 6 F at 2.02 Å.", "At a charge of 0, DD-RSH-CAM leaves a force of 2.2 eV/Å, net of any in the perfect cell, on an atom, so that state might gain up to some tenths of an eV by relaxing. The study in r²SCAN traps an electron 1.85 eV from the conduction-band bottom, at a charge of 0. Methods can differ by half an eV or more on such a carrier, even on one structure."]}, "run_times": {"this_property": ["Our DFT code, r²SCAN DFPT permittivity and Born charges with their ground state (8 atoms, 196 k-points): 60 s on 16 vCPUs (AMD EPYC).", "Our DFT code, RPA@r²SCAN dielectric matrix at one q-point with its ground state (8 atoms, 9 k-points, 883 empty bands, 150 eV screening cutoff): 22 s on 4 vCPUs (AMD EPYC).", "Our DFT code, DD-RSH-CAM single point (8 atoms, 98 k-points): 25 s on 16 vCPUs (AMD EPYC).", "Our DFT code, DD-RSH-CAM's screened stand-in single point with band energies (8 atoms, 98 k-points, bands at 1 k-point): 32 s on 16 vCPUs (AMD EPYC).", "Our DFT code, r²SCAN single point (8 atoms, 98 k-points): 3 s on 4 vCPUs (Intel Xeon).", "Our DFT code, HSE06 single point with band energies (8 atoms, 98 k-points, bands at 1 k-point): 16 s on 16 vCPUs (Intel Xeon).", "Our DFT code, r²SCAN single point with band energies (8 atoms, 6×6×6 k-mesh, bands at 4 k-points): 5 s on 4 vCPUs (Intel Xeon).", "Our DFT code, r²SCAN DFPT Γ-point phonons, permittivity and Born charges with their ground state (8 atoms, 196 k-points): 1.9 min on 16 vCPUs (Intel Xeon).", "pydefect, finite-size charge corrections, 11 runs: 2 to 3 s each on 4 vCPUs (AMD EPYC), summing to 24 s.", "Its runs, timed or not, include those on the perfect crystal, and the semilocal search for the defect's structures."]}}